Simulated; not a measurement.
{"film": "amorphous In–Ga–Zn oxide (In:Ga:Zn = 5:1:6)", "defect": "one H in an oxygen vacancy", "method": "Plane-wave PAW DFT in VASP 6.6.1, with the potentials In_d, Ga_d_GW, Zn, O and H, at 450 eV, in a periodic amorphous cell of about 72 metal atoms, made self-consistent at the one k-point (¼, ¼, ¼). Each run begins with a rough one in PBEsol, which in a charged cell gives a BRMIX warning, as it starts from neutral atoms. Every run is a single point at a structure that r²SCAN relaxed in our DFT code, in a cell that a learned potential had quenched. A defect's structure is a minimum from a search about one site. It needn't be the lowest there, nor its charge the stable one. The cell has one defect for about 100 O, and a uniform background cancels any charge. Its O are matched to the perfect film's by the least movement, which also names any vacant site, and a distance from the defect is from the nearest of that site and its H. r²SCAN and LAK are meta-GGAs, and HSE06 is a screened hybrid. A shift is a core electron's binding energy, as XPS sees it, less its element's mean in the perfect cell. An initial-state shift has no hole, and is that of the depth of r²SCAN's 1s level, for the metals too. A shift with the hole comes from the cost in total energy of taking an electron from one atom's O 1s, In 3d, Ga 2p or Zn 2p shell and out of the cell, while the valence electrons relax, without spin, and the atoms and the other core electrons are held. That cost less the 1s level's depth is set against its mean over eight O, or two atoms of that metal, drawn at random from the perfect cell, and the difference is added to the initial-state shift. A defect's cell is aligned with the perfect one on the levels of the half of the atoms that lie furthest from the defect. The atoms described are any hydroxyl's O, the nearest metal to any H on metal and, where electrons are trapped, the nearby metal or pair of metals whose spheres gain most s electrons in r²SCAN. Beside an H, those must also match the metals that hold the electrons in our DFT code. If that leaves no O or no metal, the most changed one is added, which is that within 4 Å whose 1s level the defect moves most, up or down. In, Ga and Zn count as bonded to O within 2.65, 2.35 and 2.5 Å, and to H within 2.45, 2.2 and 2.25, and H to O within 1.3.", "film's_making": "The film is modelled by 7 cubic, periodic and stoichiometric cells of 162 atoms, with no surface and no hydrogen of their own. A learned potential cooled each from a melt, at 10 K/ps from 1,900 to 700 K, at no pressure. 1 more of this film's cells was dropped for beginning to crystallise. r²SCAN relaxed the cells to zero pressure, though a cube keeps a shear stress of about 1 GPa, and aged them: it put a vacancy (neutral, and +2) or a proton at each O, or a hydride beside each metal atom, relaxed, undid that and relaxed again, and kept any form that was over 0.04 eV lower with no O–O or metal–metal bond. A wider search can still find lower ones. A sputtered or ALD film isn't made so, and its structure may differ.", "known_errors": "An initial-state shift can have the wrong sign beside a defect: in our first 450 or so defects, r²SCAN's hole added 0.4 to 1.0 eV at a hydroxyl, and took 0.3 to 1.0 eV from a metal with trapped electrons, 0.2 ± 0.1 from a hydride's metal and 0.1 ± 0.2 from an O beside a vacancy. Beside a charged defect that was alone, with no free carriers, the shifts would be roughly 0.2 eV higher for each positive charge and lower for each negative one, which can be 100% of them, and that isn't added. The few drawn atoms leave the zero of the shifts with a hole unsure by about 0.04 eV, or 8% of a shift of 0.5 eV. In five defects' cells, a cutoff of 600 eV or four k-points moved r²SCAN's shifts by at most 0.01 eV, or 2% of their mean size. Between gases, such shifts were within about 5% of those of PySCF with all electrons, though each metal had only two or three gases. No larger cell was tried, and no second code has repeated a film.", "lab_check": "Against hydroxyls' measured O 1s shifts in eight crystalline hydroxides and oxyhydroxides, r²SCAN's were 14% (0.16 eV) off on average, mostly too small, which passes our bar of 25%. LAK's and HSE06's were 12% off. In amorphous InGaZnO₄, ZnGa₂O₄ and ZnAl₂O₄, seven separations of O 1s from a metal's line, less the same in that metal's own oxide, were 92% (0.23 eV) off in r²SCAN, which misses that bar, though the sources themselves scatter by 0.1 to 0.3 eV. The shifts of metal–metal bonds in GaSe and InSe had the right sign and were 33% too small, but are too few for a test. No shift at a vacancy or a hydride was checked.", "series": "XPS shifts: single H atoms in oxygen vacancies in amorphous In–Ga–Zn oxide (In:Ga:Zn = 5:1:6)", "cell": {"name": "cell 1, site 138, from a later search", "atoms_with_no_defect": "In30 Ga6 Zn36 O90", "side_Å": 12.66, "film's_density_g/cm³": 6.14}, "charge": "−1", "hydrogen_is": "H on metal", "metals_about_the_vacant_site_in_the_perfect_film": "InGaZn", "atoms_within_4_Å_of_the_defect_or_described_below,_by_their_numbers_in_this_cell,_xyz_in_Å": "the vacant site: 1.53 -2.04 -0.91; H 161: 0.00 0.00 0.00; Ga 30: 1.67 -1.41 -2.32; Zn 44: -0.44 1.14 -1.09; Zn 37: 0.00 -2.70 -0.90; In 17: -1.07 0.92 1.73; In 14: 3.41 -1.57 0.37; O 104: -2.22 1.39 -0.05; O 94: 0.80 1.94 1.70; O 123: 4.00 -3.22 -0.65; O 124: 3.52 -1.15 -2.73; O 106: 2.02 -1.54 1.90; O 105: -1.74 -1.86 -1.46; O 74: -2.13 -0.90 1.89; O 160: 1.46 0.48 -2.61; In 6: -2.97 -0.57 -0.19; O 93: -0.01 -4.49 -1.90; O 156: 0.29 -1.92 -3.70; O 83: 0.62 2.83 -1.16; O 84: -0.63 -3.53 0.83; Zn 38: 0.64 -2.81 2.02; O 154: 3.10 0.49 0.34; In 16: 1.93 0.44 2.61; O 134: -1.14 0.88 -3.01; O 150: -0.11 0.04 3.53; In 20: 2.84 1.59 -1.46; Zn 48: -1.49 -1.02 -3.17; Zn 63: 1.43 3.41 0.54; Zn 53: -0.13 -3.87 -3.73; In 21: 4.90 -2.78 -2.52; In 2: 1.36 -5.92 -1.44; O 158: 3.43 -4.09 -3.66", "about_this_form": ["In r²SCAN this form's highest filled level lies over the conduction edge or within 0.3 eV of it, so in a larger cell the band may take its electrons.", "Its H is bonded as at charge +1, and metals nearby trap the two further electrons. Except in Ga-rich films with no In, such forms nearly always lie over their site's form at +1 in HSE06, even with the Fermi level at the conduction edge."], "atoms": [{"line": "O 1s of atom 160", "is": "the most changed O within 4 Å", "neighbours_(and_how_many_O_each_metal_has)": "Ga at 1.86 Å (4 O), Ga at 1.92 Å (3 O), In at 2.11 Å (6 O)", "from_the_defect_Å": 3.03, "in_the_perfect_film": "Ga at 1.90 Å (4 O), Ga at 1.93 Å (4 O), In at 2.16 Å (5 O), Zn at 2.19 Å (4 O)", "moved_from_there_Å": 0.19, "initial-state_shift_in_r²SCAN_eV": 0.12, "of_which_the_change_from_the_perfect_film_eV": -0.68, "shift_with_the_hole_eV": {"r²SCAN": 0.23, "LAK": 0.24, "HSE06": 0.24}}, {"line": "Zn 2p of atom 44", "is": "the nearest metal to an H on metal", "neighbours": "O at 1.99, 2.06 and 2.07 Å; H at 1.64 Å; nearest metal In at 2.90 Å", "from_the_defect_Å": 1.64, "in_the_perfect_film": "O at 1.86, 1.92, 2.04 and 2.19 Å; nearest metal Ga at 2.81 Å", "moved_from_there_Å": 0.3, "initial-state_shift_in_r²SCAN_eV": 0.11, "of_which_the_change_from_the_perfect_film_eV": -0.11, "shift_with_the_hole_eV": {"r²SCAN": -0.16, "LAK": -0.14, "HSE06": -0.2}}, {"line": "Ga 2p of atom 30", "is": "a metal with a share of the trapped electrons", "neighbours": "O at 1.91, 1.92 and 2.02 Å; nearest metal Zn at 2.54 Å", "from_the_defect_Å": 1.55, "in_the_perfect_film": "O at 1.81, 1.85, 1.88 and 1.90 Å; nearest metal Zn at 3.08 Å", "moved_from_there_Å": 0.27, "s_electrons_gained_in_r²SCAN": 0.13, "initial-state_shift_in_r²SCAN_eV": -0.01, "of_which_the_change_from_the_perfect_film_eV": -0.12, "shift_with_the_hole_eV": {"r²SCAN": -0.53, "LAK": -0.54, "HSE06": -0.58}}], "other_atoms_within_4_Å": {"columns": "the atom (and its neighbours), its distance from the defect in Å, its initial-state shift in r²SCAN, and the change in that from the perfect film, in eV", "rows": ["Zn 37 (3 O, was 4 O) 1.67 0.38 0.69", "In 17 (5 O and 1 H, was 5 O) 2.24 -0.39 -0.02", "In 14 (4 O, was 5 O) 2.32 0.01 0.27", "O 104 (In2Zn) 2.61 -0.60 -0.40", "O 94 (In2Zn2) 2.70 -0.42 -0.16", "O 123 (In3, was In4) 2.75 -0.25 -0.24", "O 124 (InGaZn) 2.84 -0.26 -0.47", "O 106 (In2Zn) 2.89 -0.23 0.01", "O 105 (InZn3) 2.93 -0.09 -0.17", "O 74 (In3Zn) 2.99 -0.55 -0.10", "In 6 (6 O) 3.03 -0.25 0.04", "O 93 (InZn2) 3.06 -0.04 -0.10", "O 156 (GaZn3) 3.06 0.36 -0.42", "O 83 (In2Zn2, was InZn2) 3.12 -0.06 0.11", "O 84 (Zn4) 3.15 0.27 0.04", "Zn 38 (3 O) 3.15 0.54 -0.07", "O 154 (In4) 3.16 -0.09 0.09", "In 16 (6 O) 3.28 -0.04 0.02", "O 134 (GaZn3) 3.34 0.04 -0.09", "O 150 (In3Zn) 3.53 -0.39 -0.09", "In 20 (6 O, was 5 O) 3.57 0.18 -0.08", "Zn 48 (4 O) 3.65 -0.01 -0.17", "Zn 63 (4 O) 3.74 -0.04 0.04", "Zn 53 (4 O) 3.75 0.00 -0.13", "In 21 (6 O) 3.81 -0.23 -0.29", "In 2 (4 O) 3.92 0.00 -0.04", "O 158 (In2Ga) 3.93 0.06 -0.19"]}, "initial-state_shifts_in_r²SCAN_of_the_cell's_89_O": {"mean_change_from_the_perfect_film_of_the_16_within_4_Å_eV": -0.18, "greatest_eV": {"here": 0.91, "at_the_same_sites_in_the_perfect_film": 1.07}, "number_over_+0.8_eV": {"here": 1, "at_the_same_sites_in_the_perfect_film": 1}}, "rough_addition_to_the_shifts_beside_the_defect_if_it_were_alone,_with_no_background_or_free_carriers,_as_a_point_charge_in_the_film's_calculated_static_permittivity_eV": -0.2, "mean_seconds_for_one_hole_on_16_vCPUs,_with_the_last_two_starting_from_r²SCAN's_orbitals": {"the start in PBEsol": 198, "r²SCAN": 313, "LAK": 420, "HSE06": 2358}, "run_times": ["r²SCAN ground state, with core levels and field gradients, in VASP, 2 runs (162 atoms): 756 to 938 s each on 16 vCPUs (AMD EPYC).", "single points with a core hole in r²SCAN, then LAK, then HSE06, in VASP, 3 runs (162 atoms): 2,406 to 3,930 s each on 16 vCPUs (AMD EPYC, Intel Xeon).", "LAK ground state, with core levels and field gradients, in VASP (162 atoms): 845 s on 16 vCPUs (Intel Xeon).", "HSE06 ground state, with core levels and field gradients, in VASP (162 atoms): 3,013 s on 16 vCPUs (AMD EPYC)."]}